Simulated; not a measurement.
{"material": "GaAs/Hg₀.₂₅Zn₀.₀₆₂₅Mg₀.₆₈₇₅S on GaAs(110)", "family": "junctions between semiconductors of different families", "design": {"substrate": "GaAs", "face": "110", "first": "GaAs", "second": "Hg0.25Zn0.0625Mg0.6875S"}, "junction": "GaAs/Hg₀.₂₅Zn₀.₀₆₂₅Mg₀.₆₈₇₅S on GaAs(110)", "substrate": "GaAs", "face": "110", "method": "VASP. Each layer is strained to the substrate's lattice and relaxed in r²SCAN+rVV10. Its band edges are HSE06's, plus the shift that spin–orbit coupling gives the valence edge in r²SCAN. A superlattice of the two, relaxed in r²SCAN, lines them up. An alloy's conduction edge is the centre of its lowest unfolded valley. Its valence edge comes from the centre of its cell's three top levels, split again by the standard three-band formula, with its parents' calculated splitting under this strain and the cell's own strength of spin–orbit coupling.", "check_against_measurements": {"summary": "Against 14 measured junctions between families, the barrier for holes missed by 0.38 eV on average and by up to 0.75. Ten have germanium or its tin alloy as one side, six of them from one laboratory, and all ten steps came out too large in size. Only two join a III–V to a II–VI, and both came out about 0.2 eV too small. The other two, with silicon and copper chloride, came out 0.6 eV too small, and silicon-rich layers were left out of these rules after that was seen. Ten were measured on (001), where the offset depends on the interface's make-up, and all were calculated on (110). Barriers for electrons missed by 0.34 on average, their changes were no better than predicting none, and the gaps weren't scored.", "properties": {"barrier for holes": {"bar": "missed, with values 0.38 eV off on average against a bar of 0.34, though its error in a change is 0.17 where predicting no change has 0.49", "least_change_taken_as_resolved": "0.65 eV"}}, "failed": {"barrier for electrons": "an error in a change of 0.34 eV, against a bar of 0.17 and 0.33 for predicting no change"}}, "limits": "The atoms are at rest and the interfaces abrupt. Each layer is taken as coherent and uniform, whether or not it could be grown so. This method's gaps are mostly too small, by up to about 0.3 eV in cubic III–V compounds, 0.5 in cubic II–VI ones and 0.9 in ZnO, so it can close a narrow gap that is really open. Real interfaces between families mix and dope each other, which is left out. Against the centre of the top levels in cells of 256 atoms, in r²SCAN without spin–orbit coupling, an alloy's valence edge was mostly within 0.04 eV, but up to 0.12 too low in alloys of very unlike anions, whose highest, partly localised level lay up to 0.18 above it. The small cell also mixes the valleys, so the conduction edge can lie 0.3 eV above the cell's lowest level, and is then uncertain by about 0.1.", "definition": "A barrier is the step in energy that a carrier meets in passing from the first layer into the second, as the mean of the superlattice's two interfaces. For electrons it is the second layer's conduction edge less the first's, and for holes the first layer's valence edge less the second's.", "barriers_eV": {"HSE06": {"electrons": -0.18, "holes": 1.668}, "HSE06 with spin–orbit coupling": {"electrons": -0.18, "holes": 1.753}}, "alignment_as_calculated": "of type II, with electrons in the second layer and holes in the first, whose edges lie 1.12 eV apart, though its smaller barrier is near enough to zero for the method's error to change the type", "first_layer": {"material": "GaAs", "cell": "four atoms", "unstrained_a_by_Vegards_law_A": 5.651, "mean_strain_in_plane_percent": 0.0, "strain_along_growth_axis_percent": -0.0, "mean_tensile_stress_in_plane_GPa": -0.0, "mean_bond_lengths_A": {"Ga–As": 2.447}, "band_gap_eV": {"HSE06": 1.412, "HSE06 with spin–orbit coupling": 1.304}, "HSE06_valleys_above_conduction_edge_eV": {"Γ": [-0.0], "L": [0.35, 0.35, 0.35, 0.35], "Δ": [0.62, 0.62, 0.62], "X": [0.65, 0.65, 0.65]}, "r2SCAN_splitting_of_top_two_valence_bands_eV": 0.0, "structure_before_relaxing": {"cell_A": [[3.996, 0.0, 0.0], [0.0, 5.651, 0.0], [0.0, 0.0, 3.996]], "symbols": ["Ga", "As", "Ga", "As"], "positions_A": [[0.0, 0.0, 0.999], [0.0, 1.413, 2.997], [1.998, 2.826, 2.997], [1.998, 4.238, 0.999]]}, "structure_after_relaxing": {"cell_A": [[3.996, 0.0, 0.0], [0.0, 5.651, 0.0], [0.0, 0.0, 3.996]], "symbols": ["Ga", "As", "Ga", "As"], "positions_A": [[0.0, 0.0, 0.999], [0.0, 1.413, 2.997], [1.998, 2.826, 2.997], [1.998, 4.238, 0.999]]}}, "second_layer": {"material": "Hg0.25Zn0.0625Mg0.6875S", "cell": "one special quasirandom structure of 32 atoms", "unstrained_a_by_Vegards_law_A": 5.695, "mean_strain_in_plane_percent": -0.77, "strain_along_growth_axis_percent": 0.57, "mean_tensile_stress_in_plane_GPa": -0.8, "mean_bond_lengths_A": {"Hg–S": 2.549, "Mg–S": 2.437, "Zn–S": 2.355}, "band_gap_eV": {"HSE06": 2.9, "HSE06 with spin–orbit coupling": 2.878}, "HSE06_valleys_above_conduction_edge_eV": {"Γ": [0.0], "L": [1.95, 1.98, 1.79, 1.18], "X": [1.5, 1.5, 1.45], "Δ": [1.66, 1.64, 1.6]}, "splitting_of_top_two_valence_bands_from_its_parents_under_this_strain_eV": 0.042, "small_cells_own_highest_level_above_the_valence_edge_eV": 0.122, "structure_before_relaxing": {"cell_A": [[7.992, 0.0, 0.0], [0.0, 11.302, 0.0], [0.0, 0.0, 8.092]], "symbols": ["Hg", "S", "Hg", "S", "Mg", "S", "Mg", "S", "Mg", "S", "Zn", "S", "Mg", "S", "Mg", "S", "Hg", "S", "Mg", "S", "Mg", "S", "Mg", "S", "Hg", "S", "Mg", "S", "Mg", "S", "Mg", "S"], "positions_A": [[0.0, 0.0, 1.011], [0.0, 1.413, 3.034], [1.998, 2.826, 3.034], [1.998, 4.238, 1.011], [0.0, 0.0, 5.057], [0.0, 1.413, 7.08], [1.998, 2.826, 7.08], [1.998, 4.238, 5.057], [0.0, 5.651, 1.011], [0.0, 7.064, 3.034], [1.998, 8.476, 3.034], [1.998, 9.889, 1.011], [0.0, 5.651, 5.057], [0.0, 7.064, 7.08], [1.998, 8.476, 7.08], [1.998, 9.889, 5.057], [3.996, 0.0, 1.011], [3.996, 1.413, 3.034], [5.994, 2.826, 3.034], [5.994, 4.238, 1.011], [3.996, 0.0, 5.057], [3.996, 1.413, 7.08], [5.994, 2.826, 7.08], [5.994, 4.238, 5.057], [3.996, 5.651, 1.011], [3.996, 7.064, 3.034], [5.994, 8.476, 3.034], [5.994, 9.889, 1.011], [3.996, 5.651, 5.057], [3.996, 7.064, 7.08], [5.994, 8.476, 7.08], [5.994, 9.889, 5.057]]}, "structure_after_relaxing": {"cell_A": [[7.992, 0.0, 0.0], [0.0, 11.302, 0.0], [0.0, 0.0, 8.1]], "symbols": ["Hg", "S", "Hg", "S", "Mg", "S", "Mg", "S", "Mg", "S", "Zn", "S", "Mg", "S", "Mg", "S", "Hg", "S", "Mg", "S", "Mg", "S", "Mg", "S", "Hg", "S", "Mg", "S", "Mg", "S", "Mg", "S"], "positions_A": [[0.019, -0.003, 0.978], [-0.082, 1.391, 3.102], [1.982, 2.88, 3.081], [1.926, 4.238, 0.937], [0.002, -0.059, 5.037], [-0.003, 1.431, 6.976], [1.999, 2.805, 7.069], [1.997, 4.326, 5.173], [0.003, 5.73, 1.036], [0.051, 7.094, 3.073], [1.971, 8.464, 3.089], [2.0, 9.69, 1.087], [-0.001, 5.691, 5.086], [-0.004, 7.068, 7.095], [1.993, 8.458, 7.063], [1.994, 9.831, 5.013], [3.981, -0.002, 0.994], [4.064, 1.414, 3.105], [5.995, 2.879, 3.063], [6.086, 4.198, 1.014], [3.995, -0.058, 5.037], [4.004, 1.435, 6.987], [5.996, 2.856, 7.063], [5.996, 4.282, 5.06], [4.015, 5.707, 1.02], [3.927, 7.158, 3.117], [5.998, 8.46, 3.068], [5.994, 9.732, 1.012], [3.998, 5.676, 5.047], [4.006, 7.119, 6.993], [6.003, 8.47, 7.057], [5.998, 9.864, 5.062]]}}, "superlattice_before_relaxing": {"cell_A": [[7.992, 0.0, 0.0], [0.0, 11.302, 0.0], [0.0, 0.0, 32.183]], "symbols": ["Ga", "As", "Ga", "As", "Ga", "As", "Ga", "As", "Ga", "As", "Ga", "As", "Ga", "As", "Ga", "As", "Ga", "As", "Ga", "As", "Ga", "As", "Ga", "As", "Ga", "As", "Ga", "As", "Ga", "As", "Ga", "As", "Ga", "As", "Ga", "As", "Ga", "As", "Ga", "As", "Ga", "As", "Ga", "As", "Ga", "As", "Ga", "As", "Ga", "As", "Ga", "As", "Ga", "As", "Ga", "As", "Ga", "As", "Ga", "As", "Ga", "As", "Ga", "As", "Hg", "S", "Hg", "S", "Mg", "S", "Mg", "S", "Mg", "S", "Zn", "S", "Mg", "S", "Mg", "S", "Hg", "S", "Mg", "S", "Mg", "S", "Mg", "S", "Hg", "S", "Mg", "S", "Mg", "S", "Mg", "S", "Hg", "S", "Hg", "S", "Mg", "S", "Mg", "S", "Mg", "S", "Zn", "S", "Mg", "S", "Mg", "S", "Hg", "S", "Mg", "S", "Mg", "S", "Mg", "S", "Hg", "S", "Mg", "S", "Mg", "S", "Mg", "S"], "positions_A": [[0.0, 0.0, 0.999], [0.0, 1.413, 2.997], [1.998, 2.826, 2.997], [1.998, 4.238, 0.999], [0.0, 0.0, 4.995], [0.0, 1.413, 6.993], [1.998, 2.826, 6.993], [1.998, 4.238, 4.995], [0.0, 0.0, 8.991], [0.0, 1.413, 10.989], [1.998, 2.826, 10.989], [1.998, 4.238, 8.991], [0.0, 0.0, 12.987], [0.0, 1.413, 14.984], [1.998, 2.826, 14.984], [1.998, 4.238, 12.987], [0.0, 5.651, 0.999], [0.0, 7.064, 2.997], [1.998, 8.476, 2.997], [1.998, 9.889, 0.999], [0.0, 5.651, 4.995], [0.0, 7.064, 6.993], [1.998, 8.476, 6.993], [1.998, 9.889, 4.995], [0.0, 5.651, 8.991], [0.0, 7.064, 10.989], [1.998, 8.476, 10.989], [1.998, 9.889, 8.991], [0.0, 5.651, 12.987], [0.0, 7.064, 14.984], [1.998, 8.476, 14.984], [1.998, 9.889, 12.987], [3.996, 0.0, 0.999], [3.996, 1.413, 2.997], [5.994, 2.826, 2.997], [5.994, 4.238, 0.999], [3.996, 0.0, 4.995], [3.996, 1.413, 6.993], [5.994, 2.826, 6.993], [5.994, 4.238, 4.995], [3.996, 0.0, 8.991], [3.996, 1.413, 10.989], [5.994, 2.826, 10.989], [5.994, 4.238, 8.991], [3.996, 0.0, 12.987], [3.996, 1.413, 14.984], [5.994, 2.826, 14.984], [5.994, 4.238, 12.987], [3.996, 5.651, 0.999], [3.996, 7.064, 2.997], [5.994, 8.476, 2.997], [5.994, 9.889, 0.999], [3.996, 5.651, 4.995], [3.996, 7.064, 6.993], [5.994, 8.476, 6.993], [5.994, 9.889, 4.995], [3.996, 5.651, 8.991], [3.996, 7.064, 10.989], [5.994, 8.476, 10.989], [5.994, 9.889, 8.991], [3.996, 5.651, 12.987], [3.996, 7.064, 14.984], [5.994, 8.476, 14.984], [5.994, 9.889, 12.987], [0.019, 11.299, 16.961], [7.909, 1.391, 19.085], [1.982, 2.88, 19.064], [1.926, 4.238, 16.92], [0.002, 11.243, 21.02], [7.989, 1.431, 22.96], [1.999, 2.805, 23.052], [1.997, 4.326, 21.156], [0.003, 5.73, 17.02], [0.051, 7.094, 19.057], [1.971, 8.464, 19.073], [2.0, 9.69, 17.071], [7.991, 5.691, 21.07], [7.988, 7.068, 23.078], [1.993, 8.458, 23.046], [1.994, 9.831, 20.997], [3.981, 11.3, 16.977], [4.064, 1.414, 19.088], [5.995, 2.879, 19.047], [6.086, 4.198, 16.998], [3.995, 11.244, 21.02], [4.004, 1.435, 22.97], [5.996, 2.856, 23.047], [5.996, 4.282, 21.044], [4.015, 5.707, 17.004], [3.927, 7.158, 19.1], [5.998, 8.46, 19.051], [5.994, 9.732, 16.995], [3.998, 5.676, 21.03], [4.006, 7.119, 22.977], [6.003, 8.47, 23.041], [5.998, 9.864, 21.045], [0.019, 11.299, 25.061], [7.909, 1.391, 27.185], [1.982, 2.88, 27.164], [1.926, 4.238, 25.02], [0.002, 11.243, 29.12], [7.989, 1.431, 31.059], [1.999, 2.805, 31.152], [1.997, 4.326, 29.256], [0.003, 5.73, 25.119], [0.051, 7.094, 27.156], [1.971, 8.464, 27.172], [2.0, 9.69, 25.17], [7.991, 5.691, 29.169], [7.988, 7.068, 31.178], [1.993, 8.458, 31.146], [1.994, 9.831, 29.096], [3.981, 11.3, 25.077], [4.064, 1.414, 27.188], [5.995, 2.879, 27.146], [6.086, 4.198, 25.097], [3.995, 11.244, 29.12], [4.004, 1.435, 31.07], [5.996, 2.856, 31.146], [5.996, 4.282, 29.143], [4.015, 5.707, 25.103], [3.927, 7.158, 27.2], [5.998, 8.46, 27.151], [5.994, 9.732, 25.095], [3.998, 5.676, 29.13], [4.006, 7.119, 31.076], [6.003, 8.47, 31.14], [5.998, 9.864, 29.145]]}, "superlattice_after_relaxing": {"cell_A": [[7.992, 0.0, 0.0], [0.0, 11.302, 0.0], [0.0, 0.0, 32.183]], "symbols": ["Ga", "As", "Ga", "As", "Ga", "As", "Ga", "As", "Ga", "As", "Ga", "As", "Ga", "As", "Ga", "As", "Ga", "As", "Ga", "As", "Ga", "As", "Ga", "As", "Ga", "As", "Ga", "As", "Ga", "As", "Ga", "As", "Ga", "As", "Ga", "As", "Ga", "As", "Ga", "As", "Ga", "As", "Ga", "As", "Ga", "As", "Ga", "As", "Ga", "As", "Ga", "As", "Ga", "As", "Ga", "As", "Ga", "As", "Ga", "As", "Ga", "As", "Ga", "As", "Hg", "S", "Hg", "S", "Mg", "S", "Mg", "S", "Mg", "S", "Zn", "S", "Mg", "S", "Mg", "S", "Hg", "S", "Mg", "S", "Mg", "S", "Mg", "S", "Hg", "S", "Mg", "S", "Mg", "S", "Mg", "S", "Hg", "S", "Hg", "S", "Mg", "S", "Mg", "S", "Mg", "S", "Zn", "S", "Mg", "S", "Mg", "S", "Hg", "S", "Mg", "S", "Mg", "S", "Mg", "S", "Hg", "S", "Mg", "S", "Mg", "S", "Mg", "S"], "positions_A": [[0.001, 0.066, 1.044], [0.003, 1.582, 2.964], [1.998, 3.003, 2.992], [1.999, 4.331, 0.965], [0.002, 0.153, 4.955], [0.002, 1.568, 6.957], [1.999, 2.981, 6.987], [1.999, 4.396, 4.997], [0.002, 0.154, 8.949], [0.003, 1.576, 10.937], [2.001, 2.983, 10.981], [2.0, 4.398, 8.985], [0.006, 0.165, 12.918], [0.009, 1.59, 14.888], [1.998, 2.975, 14.951], [1.992, 4.415, 12.975], [-0.003, 5.702, 1.045], [-0.001, 7.228, 2.961], [1.998, 8.648, 2.972], [1.998, 9.987, 0.94], [0.0, 5.808, 4.96], [0.0, 7.218, 6.967], [1.998, 8.631, 6.991], [1.998, 10.04, 4.988], [0.001, 5.81, 8.967], [0.001, 7.229, 10.964], [1.999, 8.642, 11.016], [1.999, 10.043, 8.998], [0.003, 5.846, 12.971], [-0.003, 7.125, 15.025], [1.944, 8.559, 15.011], [1.993, 10.052, 13.042], [3.995, 0.066, 1.041], [3.994, 1.581, 2.962], [5.994, 2.997, 2.977], [5.992, 4.321, 0.94], [3.996, 0.153, 4.955], [3.996, 1.568, 6.96], [5.995, 2.981, 6.985], [5.994, 4.393, 4.987], [3.996, 0.154, 8.954], [3.996, 1.567, 10.952], [5.994, 2.982, 10.992], [5.994, 4.396, 8.989], [3.997, 0.157, 12.943], [3.998, 1.604, 14.903], [6.005, 2.97, 14.979], [6.005, 4.411, 12.996], [3.999, 5.705, 1.053], [3.998, 7.23, 2.964], [5.995, 8.651, 2.986], [5.994, 9.995, 0.966], [3.997, 5.807, 4.957], [3.998, 7.221, 6.958], [5.995, 8.632, 6.988], [5.995, 10.044, 4.994], [3.997, 5.811, 8.951], [3.999, 7.23, 10.942], [5.997, 8.643, 10.992], [5.995, 10.047, 8.987], [3.998, 5.803, 12.915], [4.001, 7.273, 14.84], [6.051, 8.569, 14.952], [6.005, 10.06, 13.004], [0.025, 11.311, 16.859], [7.895, 1.223, 19.148], [1.991, 2.648, 19.081], [1.984, 4.133, 16.964], [0.003, 11.087, 21.075], [7.996, 1.271, 23.015], [2.0, 2.658, 23.068], [1.99, 4.16, 21.159], [0.013, 5.563, 17.091], [0.045, 6.947, 19.099], [1.987, 8.29, 19.087], [1.998, 9.611, 17.108], [7.986, 5.528, 21.09], [7.985, 6.897, 23.102], [1.98, 8.293, 23.052], [1.984, 9.67, 21.019], [3.971, 11.305, 16.857], [4.072, 1.218, 19.155], [5.979, 2.686, 19.063], [6.045, 4.086, 17.035], [3.988, 11.072, 21.083], [4.0, 1.278, 23.017], [6.001, 2.685, 23.042], [5.996, 4.117, 21.047], [4.032, 5.796, 16.873], [3.94, 7.001, 19.163], [5.996, 8.317, 19.049], [5.993, 9.65, 16.999], [3.995, 5.502, 21.068], [4.003, 6.96, 23.009], [6.011, 8.304, 23.04], [6.001, 9.705, 21.059], [0.009, 11.141, 25.119], [7.899, 1.226, 27.256], [1.973, 2.717, 27.157], [1.936, 4.085, 25.035], [-0.003, 11.078, 29.195], [7.987, 1.271, 31.166], [1.997, 2.684, 31.166], [1.99, 4.17, 29.256], [0.005, 5.551, 25.13], [0.047, 6.924, 27.168], [1.972, 8.291, 27.151], [1.995, 9.529, 25.169], [7.982, 5.528, 29.176], [7.984, 6.947, 31.191], [1.995, 8.355, 31.115], [1.987, 9.675, 29.059], [3.982, 11.14, 25.122], [4.059, 1.25, 27.245], [5.988, 2.71, 27.117], [6.086, 4.031, 25.089], [3.984, 11.078, 29.174], [3.996, 1.265, 31.156], [5.99, 2.708, 31.096], [5.99, 4.126, 29.104], [4.028, 5.566, 25.141], [3.935, 6.991, 27.263], [6.005, 8.3, 27.153], [5.989, 9.563, 25.101], [3.996, 5.516, 29.203], [3.997, 6.949, 31.205], [5.991, 8.362, 31.163], [5.989, 9.702, 29.14]]}, "run_times": ["r²SCAN+rVV10 relaxation of a strained layer in VASP, 2 runs (4 to 32 atoms): 31 to 2,017 s each on 16 vCPUs (AMD EPYC).", "r²SCAN and HSE06 levels of a strained layer in VASP, 2 runs (4 to 32 atoms): 118 to 1,199 s each on 16 vCPUs (AMD EPYC).", "r²SCAN levels of a strained layer, without and with spin–orbit coupling, in VASP, 2 runs (4 to 32 atoms): 30 to 596 s each on 16 vCPUs (AMD EPYC, Intel Xeon).", "r²SCAN relaxation of the superlattice in VASP (128 atoms): 2,274 s on 60 vCPUs (Intel Xeon)."]}